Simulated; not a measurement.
{"series": "Hf0.5Zr0.5O2 with 2 X on cation sites, 1 Ce on cation sites and 1 anion vacancy, in a cell of 32 formula units, stress-free", "what_changes": "the element X", "about": "These values are gathered from the members' own records, and the series may have further members that aren't given here. A pair of members is compared in the methods that have both. The methods disagree on it if two put it in opposite orders, each by more than any stated margin, and it's otherwise too close to tell if one is within that margin. Signs are counted likewise. A percentage is null where the mean size is within the margin. Agreement between methods doesn't show that they're right.", "quantities": [{"quantity": "the monoclinic (P2₁/c) phase's energy over the polar phase's, in meV per formula unit"}, {"quantity": "the tetragonal (P4₂/nmc) phase's energy over the polar phase's, in meV per formula unit"}, {"quantity": "the polar phase's gap, in eV", "methods_and_checks": ["DFT, from structures that the learned potential PET-MAD proposed. Each semilocal functional has its own relaxations, and any other method is a single point on those of r²SCAN+rVV10. The gap counts a defect's level. The nearest checks against measurements follow. The HSE06 gap, against a film of Hf0.5Zr0.5O2: 6% too high on 1 value (mark 10%). This met our marks."], "agreement": {"margin": 0.03, "all methods": {"on_each_pair's_order": {"agree": 4, "disagree": 0, "too_close_to_tell": 2}}, "r²SCAN against r²SCAN+rVV10": {"on_each_pair's_order": {"agree": 5, "disagree": 0, "too_close_to_tell": 1}, "mean_difference": -0.0275, "mean_absolute_difference_as_percent_of_the_mean_size": 1.3}, "PBEsol against r²SCAN+rVV10": {"on_each_pair's_order": {"agree": 4, "disagree": 0, "too_close_to_tell": 2}, "mean_difference": -0.25, "mean_absolute_difference_as_percent_of_the_mean_size": 11.9}, "LDA against r²SCAN+rVV10": {"on_each_pair's_order": {"agree": 5, "disagree": 0, "too_close_to_tell": 1}, "mean_difference": -0.207, "mean_absolute_difference_as_percent_of_the_mean_size": 9.9}, "HSE06 against r²SCAN+rVV10": {"on_each_pair's_order": {"agree": 5, "disagree": 0, "too_close_to_tell": 1}, "mean_difference": 1.54, "mean_absolute_difference_as_percent_of_the_mean_size": 73.6}}}, {"quantity": "the barrier to uniform reversal by the tetragonal structure, in meV per formula unit"}, {"quantity": "the barrier to uniform reversal across the cation planes, in meV per formula unit"}, {"quantity": "the barrier on the lowest free path found, in meV per formula unit"}, {"quantity": "the polarisation that reverses by the tetragonal structure, in μC/cm²", "methods_and_checks": ["DFT, from structures that the learned potential PET-MAD proposed. Each semilocal functional has its own relaxations, and any other method is a single point on those of r²SCAN+rVV10. The nearest checks against measurements follow, for r²SCAN+rVV10. The polarisation by the tetragonal route, against spontaneous ones inferred from Y-doped HfO2 films: 12% off on 3 values (mark 20%). This met our marks. That polarisation, against √3 times the remanent one of (111) HfO2 films with Ce, Y or Zr: 2.1 times as large on 5 values (mark 20%); the changes are 46% off; 2 of 2 go the right way. This missed our marks. A remanent value counts only the part of a film that is polar and switches."], "agreement": {"margin": 0.3, "all methods": {"on_each_pair's_order": {"agree": 3, "disagree": 1, "too_close_to_tell": 2}}, "r²SCAN against r²SCAN+rVV10": {"on_each_pair's_order": {"agree": 5, "disagree": 0, "too_close_to_tell": 1}, "mean_difference": -1.73, "mean_absolute_difference_as_percent_of_the_mean_size": 3.8}, "PBEsol against r²SCAN+rVV10": {"on_each_pair's_order": {"agree": 6, "disagree": 0}, "mean_difference": 0.525, "mean_absolute_difference_as_percent_of_the_mean_size": 1.1}, "LDA against r²SCAN+rVV10": {"on_each_pair's_order": {"agree": 4, "disagree": 1, "too_close_to_tell": 1}, "mean_difference": 2.05, "mean_absolute_difference_as_percent_of_the_mean_size": 4.5}}}, {"quantity": "the polarisation that reverses across the cation planes, in μC/cm²", "methods_and_checks": ["DFT, from structures that the learned potential PET-MAD proposed. Each semilocal functional has its own relaxations, and any other method is a single point on those of r²SCAN+rVV10. The nearest checks against measurements follow, for r²SCAN+rVV10. The polarisation by the tetragonal route, against spontaneous ones inferred from Y-doped HfO2 films: 12% off on 3 values (mark 20%). This met our marks. That polarisation, against √3 times the remanent one of (111) HfO2 films with Ce, Y or Zr: 2.1 times as large on 5 values (mark 20%); the changes are 46% off; 2 of 2 go the right way. This missed our marks. A remanent value counts only the part of a film that is polar and switches."], "agreement": {"margin": 0.3, "all methods": {"on_each_pair's_order": {"agree": 5, "disagree": 0, "too_close_to_tell": 1}}, "r²SCAN against r²SCAN+rVV10": {"on_each_pair's_order": {"agree": 5, "disagree": 0, "too_close_to_tell": 1}, "mean_difference": 1.32, "mean_absolute_difference_as_percent_of_the_mean_size": 1.9}, "PBEsol against r²SCAN+rVV10": {"on_each_pair's_order": {"agree": 5, "disagree": 0, "too_close_to_tell": 1}, "mean_difference": 0.175, "mean_absolute_difference_as_percent_of_the_mean_size": 0.3}, "LDA against r²SCAN+rVV10": {"on_each_pair's_order": {"agree": 5, "disagree": 0, "too_close_to_tell": 1}, "mean_difference": 0.275, "mean_absolute_difference_as_percent_of_the_mean_size": 0.5}}}]}